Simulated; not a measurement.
{"formula": "CsHBrCl", "space_group": "Ima2", "property": "phonon spectrum", "method": {"name": "harmonic phonons by finite displacements in r²SCAN+rVV10", "program": "The DFT code for the forces and phonopy 4.13 for the interpolation, with our own scripts for the force constants and sums", "known_error": "In our tests of r²SCAN on insulators without moments, the highest optical frequency at Γ, without any longitudinal shift, was typically 1.3% from the measured one (91 crystals) and the entropy at 298 K 1.2% (62), with nine in ten within about 6 and 4%, but one soft polar mode was 30% too low."}, "notes": ["The force constants are from frozen waves at 5 distinct wavevectors, on a superlattice that is at least 13 Å across.", "The LO–TO splitting is from Born charges and ε∞ found by perturbation theory with r²SCAN.", "The optical frequencies at Γ are without the shift of the longitudinal modes.", "The sums over the modes are given whether or not the crystal survives to each temperature, and leave out anharmonicity and thermal expansion.", "An instability between the calculated wavevectors could be missed, as could a weak one to a uniform strain.", "The Debye temperature is that of a Debye spectrum with the same mean frequency, and can lie far from the usual one, which rests on the sound waves.", "The dispersion's lines are in the reciprocal axes of the conventional cell, and run from Γ up to the wave that doubles the primitive cell. A point with * is interpolated, which is least sure for the lowest branches, and can make a real mode imaginary. At ζ = 0 the longitudinal modes have their shift for that direction.", "Wavevectors q are in the reciprocal axes of the conventional cell.", "The remaining notes are on the crystal's structure and ground state.", "The gap of a halide in r²SCAN+rVV10 is typically 25 to 35% too narrow, by our tests."], "structure": {"cell": {"a": 8.937, "b": 7.47, "c": 7.516}, "sites": [["Cs", "4a", 0, 0, 0], ["H", "4b", 0.25, 0.0257, 0.4707], ["Br", "4b", 0.25, 0.646, 0.1475], ["Cl", "4b", 0.25, 0.1638, 0.3364]], "relaxed_in": "r²SCAN+rVV10", "starting_structure": "a calculated one, made by putting other elements into a structure from the Materials Project or the Crystallography Open Database and relaxing it with the learned potential PET-OMat"}, "values": {"has_imaginary_modes": false, "highest_frequency_cm-1": 1502, "optical_frequencies_at_gamma_cm-1": [23, 24, 40, 54, 55, 63, 78, 80, 86, 91, 92, 103, 109, 218, 220, 694, 700, 705, 713, 1276, 1277], "highest_longitudinal_frequency_at_gamma_cm-1": 1502, "frequencies_at_zone_boundary_cm-1": {"q = (0, 1/2, 1/2)": [20, 22, 33, 42, 46, 49, 50, 58, 71, 75, 80, 80, 88, 90, 101, 106, 220, 228, 699, 705, 705, 708, 1272, 1394], "q = (1/2, 1/2, 0)": [25, 25, 28, 35, 46, 55, 58, 61, 66, 72, 79, 81, 87, 91, 100, 107, 223, 226, 701, 704, 705, 710, 1322, 1352], "q = (1/2, 0, 1/2)": [25, 25, 32, 32, 51, 51, 59, 59, 68, 68, 83, 83, 85, 85, 105, 105, 225, 225, 704, 704, 707, 707, 1338, 1338], "q = (0, 0, 1)": [35, 36, 42, 45, 51, 53, 56, 60, 66, 77, 79, 81, 82, 86, 99, 106, 221, 224, 699, 702, 705, 706, 1310, 1311]}, "dispersion_cm-1": {"(ζ, 0, 0)": {"ζ = 0": [0, 0, 0, 23, 24, 40, 54, 55, 63, 80, 82, 86, 92, 103, 109, 111, 218, 220, 695, 700, 705, 713, 1276, 1277], "ζ = 1/4*": [8, 9, 21, 28, 29, 43, 56, 56, 63, 79, 82, 84, 91, 102, 108, 108, 219, 222, 696, 700, 706, 712, 1286, 1287], "ζ = 1/2*": [21, 21, 35, 36, 41, 49, 59, 59, 62, 75, 81, 81, 89, 101, 102, 107, 221, 224, 699, 700, 706, 709, 1303, 1304], "ζ = 3/4*": [34, 34, 37, 38, 53, 55, 59, 60, 61, 72, 79, 80, 87, 93, 100, 106, 222, 224, 700, 701, 706, 706, 1310, 1311], "ζ = 1": [35, 36, 42, 45, 51, 53, 56, 60, 66, 77, 79, 81, 82, 86, 99, 106, 221, 224, 699, 702, 705, 706, 1310, 1311]}, "(0, ζ, 0)": {"ζ = 0": [0, 0, 0, 23, 24, 41, 54, 60, 63, 78, 80, 86, 91, 99, 103, 113, 218, 235, 694, 700, 707, 713, 1277, 1497], "ζ = 1/4*": [14, 18, 28, 28, 29, 44, 49, 58, 63, 76, 79, 84, 90, 98, 102, 112, 219, 233, 696, 700, 708, 712, 1279, 1466], "ζ = 1/2*": [27, 28, 36, 37, 40, 48, 50, 61, 62, 74, 78, 82, 87, 93, 100, 108, 220, 229, 699, 702, 708, 709, 1288, 1397], "ζ = 3/4*": [30, 37, 38, 42, 51, 51, 54, 60, 70, 72, 78, 80, 84, 88, 99, 106, 221, 225, 701, 703, 704, 708, 1301, 1337], "ζ = 1": [35, 36, 42, 45, 51, 53, 56, 60, 66, 77, 79, 81, 82, 86, 99, 106, 221, 224, 699, 702, 705, 706, 1310, 1311]}, "(0, 0, ζ)": {"ζ = 0": [0, 0, 0, 23, 24, 40, 55, 61, 63, 78, 83, 86, 91, 92, 109, 111, 220, 232, 694, 705, 706, 713, 1276, 1502], "ζ = 1/4*": [13, 18, 27, 29, 29, 42, 54, 55, 63, 76, 82, 85, 90, 90, 108, 110, 220, 231, 696, 706, 707, 712, 1279, 1470], "ζ = 1/2*": [26, 29, 38, 39, 39, 47, 49, 60, 64, 72, 81, 83, 86, 87, 104, 107, 220, 229, 699, 706, 707, 708, 1290, 1398], "ζ = 3/4*": [34, 34, 37, 44, 50, 50, 54, 65, 65, 71, 82, 82, 83, 83, 101, 106, 221, 225, 702, 703, 704, 707, 1305, 1334], "ζ = 1": [35, 36, 42, 45, 51, 53, 56, 60, 66, 77, 79, 81, 82, 86, 99, 106, 221, 224, 699, 702, 705, 706, 1310, 1311]}}, "density_of_states": {"bin_width_cm-1": 100, "percent_of_modes": [59, 8, 8, 0, 0, 0, 2, 15, 0, 0, 0, 0, 2, 6, 1]}, "mean_frequency_cm-1": 290, "mean_frequency_by_element_cm-1": {"Cs": 53, "H": 895, "Br": 77, "Cl": 132}, "debye_temperature_of_the_mean_frequency_K": 556, "widest_gap_cm-1": 559, "branch_groups": [{"branches": 16, "range_cm-1": [0, 113], "kinetic_energy_percent": {"Cs": 37, "Br": 34, "Cl": 28}}, {"branches": 2, "range_cm-1": [218, 235], "kinetic_energy_percent": {"Cl": 67, "Br": 29}}, {"branches": 4, "range_cm-1": [694, 713], "kinetic_energy_percent": {"H": 99}}, {"branches": 2, "range_cm-1": [1272, 1502], "kinetic_energy_percent": {"H": 96}}], "zero_point_energy_meV_per_atom": 53.9, "vibrational_free_energy_meV_per_atom": {"50 K": 52, "100 K": 43, "200 K": 15, "298 K": -23, "600 K": -177, "1000 K": -435}, "vibrational_entropy_J_per_K_mol_atoms": {"50 K": 10.7, "100 K": 20.9, "200 K": 33.0, "298 K": 40.8, "600 K": 55.9, "1000 K": 67.9}, "isochoric_heat_capacity_J_per_K_mol_atoms": {"50 K": 12.6, "100 K": 16.3, "200 K": 18.7, "298 K": 20.2, "600 K": 22.9, "1000 K": 24.0}, "isochoric_specific_heat_at_298_K_J_per_g_K": 0.324, "mean_on_site_force_constant_N_per_m": {"Cs": 28, "H": 53, "Br": 45, "Cl": 86}, "rms_displacement_along_one_axis_at_298_K_Å": {"Cs": 0.21, "H": 0.244, "Br": 0.216, "Cl": 0.23}, "rms_displacement_along_one_axis_at_0_K_Å": {"Cs": 0.055, "H": 0.154, "Br": 0.063, "Cl": 0.077}, "rms_displacement_by_axis_at_298_K_Å": {"Cs": {"a": 0.184, "b": 0.218, "c": 0.224}, "H": {"a": 0.248, "b": 0.235, "c": 0.248}, "Br": {"a": 0.238, "b": 0.201, "c": 0.208}, "Cl": {"a": 0.258, "b": 0.207, "c": 0.222}}}, "ground_state": {"method": "r²SCAN+rVV10", "program": "dft", "energy_above_hull_meV_per_atom": 3, "magnetic_order": "none"}, "notes_on_the_results": {"notes": ["The zone's boundary is listed only where a wave doubles the cell. The softest mode there has 72% of its kinetic energy on Cs and 20% on Br. Cs moves furthest."]}, "run_times": {"this_property": ["r²SCAN+rVV10 single point, 17 runs (8 atoms, 4×4×4 k-mesh): 12 to 18 s each on 4 vCPUs (Intel Xeon), summing to 4.1 min.", "r²SCAN+rVV10 single point, 47 runs (16 atoms, 32 k-points): 5 to 17 s each on 16 vCPUs, summing to 7.2 min.", "r²SCAN DFPT permittivity and Born charges with their ground state (8 atoms, 45 k-points, further k-points of its own for the field's response): 9 s on 16 vCPUs (Intel Xeon).", "phonopy, phonon spectrum and thermal properties from given force constants (8 atoms): 3 s on 4 vCPUs (AMD EPYC).", "phonopy, phonon density of states from given force constants (8 atoms): 3 s on 4 vCPUs (AMD EPYC).", "phonopy, phonon dispersion from given force constants (8 atoms): 1 s on 4 vCPUs (AMD EPYC).", "Together these used 2.2 vCPU-hours."]}}